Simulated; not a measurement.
{"formula": "CuGa3P2Se2", "space_group": "P-4m2", "property": "vacancy", "of": {"defect": "Ga vacancy", "site": ["Ga", "2f", 0.5, 0.5, 0.2578], "ends_as": "Cu on Ga's site beside a vacancy of Cu", "charge": 0}, "method": {"name": "r²SCAN supercell, relaxed in a fixed cell", "program": "dft", "known_error": "In 25 pure metals the vacancy's energy was 0.3 eV from the measured one on average and up to 1.1 eV off, and five vacancies other than O's in compounds with a gap were 0.2 to 1.1 eV too low; no alloy or metallic compound was checked, and of magnetic compounds only two oxides, whose O vacancies were 0.3 and 0.9 eV too high."}, "notes": ["It is in a supercell of 64 atoms that repeats every 11.0 Å.", "In the compound the chemical potential of Ga is at most its element's, and wherever it is lower, the vacancy costs less by as much.", "This functional tends to spread holes that may really be localised, with a distortion and a deep level, and no starting structure was made to localise a single one.", "Only the neutral defect was calculated, though in a crystal with a gap a charged one may cost less.", "An element's sites are numbered in the order in which the structure lists them.", "The remaining notes are on the crystal's structure and ground state.", "r²SCAN puts Cu's and Ag's filled d levels too high, so such a compound's gap is typically 0.6 to 1.1 eV too narrow, and can close."], "caution": "Some of these results are doubtful; see the notes after them.", "values": {"formation_energy_with_its_atom_put_in_its_element_eV": 1.24, "the_same_with_no_atom_moved_eV": 3.19, "element_as": "α-Ga (space group Cmce)", "change_of_net_moment_muB": null}, "structure": {"cell": {"a": 3.884, "c": 11.143}, "sites": [["Cu", "1a", 0, 0, 0], ["Ga", "1d", 0, 0, 0.5], ["Ga", "2f", 0.5, 0.5, 0.2578], ["P", "2g", 0, 0.5, 0.3783], ["Se", "2g", 0, 0.5, 0.8745]], "relaxed_in": "r²SCAN", "starting_structure": "a calculated one, made by putting other elements into a structure from the Materials Project or the Crystallography Open Database and relaxing it with the learned potential PET-OMat"}, "ground_state": {"method": "r²SCAN", "program": "dft", "energy_above_hull_meV_per_atom": 8, "magnetic_order": "none"}, "notes_on_the_results": {"notes": ["Of the sites that DFT relaxed, the cheapest is Ga2.", "Relaxing moves the nearest atoms: 2 P by 0.10 Å inwards; 2 Se by 0.03 Å inwards on average. One Cu atom moves into the empty site and leaves its own, so the defect is an antisite beside a vacancy of Cu. The distances that shorten by 0.4 Å or more, to under 3.6 Å, are 1 Cu–P from 6.05 to 2.26 Å, 1 Cu–P from 4.64 to 2.26 Å and 1 Cu–Se from 4.56 to 2.45 Å.", "It has a moment of 0.41 μB. This cell's electrons don't divide between the spins in whole numbers, as a lone defect's would, so its moment is unsure. The crystal's gap in r²SCAN is 0.85 eV, and the vacancy leaves 3.0 holes in the valence band or near it. Electrons or holes crowd the band of so small a cell, and an estimate of that, 0.77 eV, has been taken off the energy. Even so, the vacancy's energy can lie 0.5 eV from a lone one's.", "A learned potential (PET-OMat) gave DFT its first guesses, and found no other low minimum by pushing the atoms around this vacancy. Eight further starting structures for DFT had a new bond between two of the vacancy's anions, or one anion moved into the empty site. Those gave no clearly lower form. The potential also relaxed nearby atoms of other elements into the empty site. Only its lowest result was a further starting structure for DFT, with one Cu moved in from 4.0 Å away. That led to the lowest form. No run began with a new bond between the anions around the site that the Cu left, which might lower the form with the moved Cu. A form with the site still empty could persist behind a barrier, which wasn't calculated. Such a starting structure might lower another site too. Such a search can miss a still lower form. Also relaxed: Ga2 from its first guess, 1.18 eV higher (its largest move is P's 0.22 Å); Ga1 from its first guess, 1.40 eV higher (its largest move is P's 0.20 Å); Ga1 from a starting structure with an anion in the empty site, 3.25 eV higher (its largest move is P's 2.36 Å and its shortest new contact is P–P at 2.25 Å); Ga2 from a starting structure with an anion in the empty site, 3.72 eV higher. Part of that comparison is only on the relaxation's coarser k-points."]}, "run_times": {"this_property": ["The learned potential PET-OMat, relaxations of a supercell with a vacancy (63 atoms, 2 defect positions): 34 s on 16 vCPUs (AMD EPYC).", "r²SCAN relaxation in a fixed cell, 10 runs (63 atoms, 8 k-points): from 23 s (5 steps) to 2.0 min (16 steps) on 16 vCPUs (AMD EPYC), summing to 10 min.", "r²SCAN single point, 22 runs (63 atoms): from 22 s (8 k-points) to 2.4 min (8 k-points, spin-polarised) on 16 vCPUs (AMD EPYC), summing to 27 min.", "r²SCAN single point, 3 runs: from 8 s (8 atoms, 64 k-points) to 65 s (63 atoms, 8 k-points) on 4 vCPUs (Intel Xeon), summing to 90 s.", "r²SCAN relaxation in a fixed cell (63 atoms, 8 k-points, 5 steps): 7.3 min on 4 vCPUs (Intel Xeon).", "r²SCAN relaxation in a fixed cell, 2 runs (8 k-points): 1.7 min (64 atoms, 5 steps) and 4.9 min (63 atoms, spin-polarised, 3 steps) on 16 vCPUs (Intel Xeon).", "r²SCAN single point, 5 runs (63 atoms, 8 k-points, spin-polarised): 2.8 to 9.3 min each on 4 vCPUs (Intel Xeon), summing to 32 min.", "r²SCAN single point (63 atoms, 36 k-points, spin-polarised): 26 min on 16 vCPUs (Intel Xeon).", "Together these used 21 vCPU-hours.", "Its runs, timed or not, include those on the perfect crystal, but not any shared ones behind its element's energy.", "Besides those, the learned potential PET-OMat, relaxations with an atom of another element moved into the empty site: 6 min on 16 vCPUs (AMD EPYC), for 64 vacancies at once."]}}